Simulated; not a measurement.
{"formula": "Li2CaPuCl8", "space_group": "P-1", "property": "effective masses", "method": {"name": "r²SCAN+rVV10 without spin–orbit coupling or phonons, as the bare bands' conductivity masses, averaged over each edge's carriers at 300 K", "program": "The DFT code and BoltzTraP2 26.3.1"}, "notes": ["A carrier's mass is the harmonic mean over directions.", "The distance to the next band is the least at one k-point, among the states within 0.1 eV of the edge.", "A density-of-states mass is that of one band with both spins which would hold as many carriers.", "The moments are held in their order, which a real crystal may have lost at 300 K. Another order, even of nearly the same energy, can halve or double a heavy mass.", "Values are capped at 50 mₑ. A heavier mass is only rough, and the interpolation's noise can make it far too light.", "In reality an actinide's 5f bands are much changed by spin–orbit coupling and by correlation, which are left out, so the figures for any edge that is made of them are only a rough guide.", "Coordinates of k are in the reciprocal axes of the conventional cell.", "The remaining notes are on the crystal's structure and ground state.", "A partly filled 5f shell has several states in r²SCAN, and a calculation can end in one that is up to 0.1 eV per atom above the lowest, with another gap and another ranking of the magnetic orders.", "r²SCAN puts the filled 5f levels of plutonium too high and the empty ones too low, so the real gap may be much wider than r²SCAN's, as it was by 1.5 to 2 eV in our tests of three dioxides.", "r²SCAN+rVV10 can choose the wrong magnetic order, or give one to a crystal that really has none."], "caution": "Some of these results are doubtful; see the notes after them.", "values": {"electron_mass_mₑ": "over 50", "electron_masses_by_direction_mₑ": {"at 9° from the normal to the ab plane": 44, "at 4° from [1−10]": "over 50", "at 10° from [110]": "over 50"}, "electron_density_of_states_mass_mₑ": 13, "effective_density_of_conduction_states_at_300_K_per_cm3": 1.2e+21, "conduction_bottom_at": "zone-boundary point k = (0, 0, 0.5)", "distance_to_the_next_conduction_band_of_its_spin_eV": 0.34, "distance_to_the_conduction_bottom_of_the_other_spin_eV": 1.03, "hole_mass_mₑ": 7.2, "hole_masses_by_direction_mₑ": {"at 17° from [101]": 3.3, "at 9° from [10−1]": 12, "at 11° from the normal to the ac plane": 40}, "hole_density_of_states_mass_mₑ": 4.6, "effective_density_of_valence_states_at_300_K_per_cm3": 2.5e+20, "valence_top_at": "Γ", "distance_to_the_next_valence_band_of_its_spin_eV": 0.09, "distance_to_the_valence_top_of_the_other_spin_eV": 0.29}, "structure": {"cell": {"a": 6.322, "b": 6.421, "c": 8.205, "alpha": 73.44, "beta": 89.08, "gamma": 78.35}, "sites": [["Li", "2i", 0.4528, 0.3583, 0.1734], ["Ca", "1a", 0, 0, 0], ["Pu", "1b", 0, 0, 0.5], ["Cl", "2i", 0.1212, 0.2261, 0.6848], ["Cl", "2i", 0.1003, 0.2541, 0.202], ["Cl", "2i", 0.3779, 0.7489, 0.5523], ["Cl", "2i", 0.3942, 0.7416, 0.0598]], "relaxed_in": "r²SCAN+rVV10", "starting_structure": "a calculated one from the Alexandria database"}, "ground_state": {"method": "r²SCAN+rVV10", "program": "dft", "energy_above_hull_meV_per_atom": 47, "magnetic_order": "ferromagnetic", "kind_of_order_is_decided_in_this_method": false}, "notes_on_the_results": {"notes": ["Electrons, whose edge lies at the zone-boundary point k = (0, 0, 0.5): 44.5 mₑ at 9° from the normal to the ab plane, 240 at 4° from [1−10] and 320 at 10° from [110], with a harmonic mean of 100. Their density-of-states mass, that of one band with both spins which would hold as many carriers as all their valleys do, is 13.4 mₑ. At the edge's own wavevector, the next band of its spin lies 0.39 eV higher. Among the states within 0.1 eV of the edge, that vertical distance falls to about 0.34 eV. The other spin's edge lies about 1.03 eV higher.", "HSE06 puts the valence top at zone-boundary point k = (0, 0, 0.5), so the holes' masses may differ from these.", "The gap of these bands, 1.16 eV, is well under HSE06's, 2.61, so their edges may be other states than the real ones, or have other shapes.", "The remaining notes are on the crystal's structure and ground state.", "The ground state's moments on plutonium are the spins alone, without the orbital moments that spin–orbit coupling brings. The real moments on plutonium, and their order, may be quite different, or they may vanish.", "The magnetic order is undecided, since the lowest states are too close to rank with confidence.", "The gap depends on the order: in r²SCAN+rVV10 and on the same k-points, another state, with opposed spins and no net moment, has a gap that is 0.07 eV wider."], "on_the_method": {"known_error": "We have no test on magnets or on bands as narrow as its electrons' and holes', whose masses depend strongly on the functional, and whose real carriers often hop as small polarons."}}, "run_times": {"this_property": ["r²SCAN+rVV10 single point with band energies, 5 runs (12 atoms, 140 k-points, spin-polarised): from 50 s (bands at 7 k-points) to 3.7 min (bands at 320 k-points) on 16 vCPUs, summing to 12 min.", "BoltzTraP2, band interpolation and Boltzmann transport (12 atoms, 10 bands, 270 irreducible k-points): 11 s on 4 vCPUs (AMD EPYC).", "Together these used 3.2 vCPU-hours."]}}